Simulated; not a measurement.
{"subject": "Si₃Ge with Bi on 12.5% of the Ge sites (1.5×10²¹ cm⁻³)", "series": ["Dopants on 12.5% of the Ge sites of Si₃Ge (1.5×10²¹ cm⁻³)", "Bi on Ge in Si₃Ge"], "host": {"name": "Si₃Ge", "space_group": "P-4m2", "conventional_vectors_ang": {"a": [0.0, -3.886, 0.0], "b": [3.886, 0.0, 0.0], "c": [0.0, 0.0, 5.493]}, "about": "Its lattice was relaxed beforehand in our DFT code, with r²SCAN. It's an ordered model of an alloy whose real crystals are usually disordered.", "conduction_edge_at": "M", "valence_edge_at": "Γ"}, "cell": {"about": "One neutral dopant in a periodic cell with the undoped lattice, so the dopants form an ordered array, all of them substitutional, with no pairs, clusters or compensating defects. It doesn't show whether so much can be dissolved, or how much of it would be active in a real sample. In particular, one neutral dopant can't form a negative DX centre by taking another's electron.", "formula": "Ge7Si24Bi", "nearest_dopants_apart_ang": 9.5, "vectors_ang": [[0.0, 7.771, 5.493], [7.771, 0.0, -5.493], [0.0, 7.771, -5.493]]}, "structure": {"method": "r²SCAN in VASP 6.6.1 (our patched build), on a k-mesh of 3×3×3, through Γ, with our own optimiser. PBEsol first relaxed 6 starts with no symmetry in a cell of 64 atoms: the dopant on its site, with its neighbours moved out or in, with a bond broken in either of two ways, and shaken. r²SCAN then relaxed the lowest few there, each with the symmetry that it nearly had, and the best once more with no symmetry and a bond stretched. The lowest, and up to three others that might be lower at this concentration, were then relaxed in this cell. A form with less symmetry is taken only if it's lower by about 0.03 eV. In r²SCAN, a dopant whose valence differs from the replaced atom's began with a moment, and unless one is given lost it, or was lower without it. A hybrid's own relaxation, which wasn't run, might trap a carrier that this leaves free.", "site": "Ge site, beside 4 Si", "point_group": "-42m", "keeps_the_site's_symmetry": true, "dopant's_move_ang": 0.0, "bonds_ang": ["Si 2.632", "Si 2.632", "Si 2.632", "Si 2.632"], "the_replaced_atom's_bonds_ang": ["Si 2.396", "Si 2.396", "Si 2.396", "Si 2.396"], "atoms_near_the_dopant_ang": ["Bi 0.000 0.000 0.000", "Si 0.000 2.133 1.542", "Si -2.133 0.000 -1.542", "Si 2.133 0.000 -1.542", "Si 0.000 -2.133 1.542", "Ge 0.000 3.929 -0.016", "Ge 3.929 0.000 0.016", "Ge 0.000 -3.929 -0.016", "Ge -3.929 0.000 0.016", "Si -1.957 -1.972 -2.780", "Si 1.957 -1.972 -2.780", "Si -1.957 1.972 -2.780", "Si 1.957 1.972 -2.780", "Si -1.972 -1.957 2.780", "Si -1.972 1.957 2.780", "Si 1.972 1.957 2.780", "Si 1.972 -1.957 2.780"]}, "lattice_strain": {"method": "r²SCAN in VASP 6.6.1 (our patched build): the doped cell's stress, less the undoped cell's and corrected for the plane waves' cutoff and the forces left on its atoms, over the host's stiffness. This is the strain that would free the cell, to first order, averaged over the dopant's orientations. It includes the free carriers' own effect. The bands below are at the undoped lattice, and the gap's further change is the undoped host's under this strain, in r²SCAN.", "known_error": "Against measured lattices, for 17 dopants in Si, Ge, diamond, GaAs, GaSb and two oxides, the median error in the strain over the dopants' density was 0.25 Å³, or 9%, with every sign right, which passed our check. In those oxides, Nb's in SrTiO₃ was 1% too large, and Sn's in In₂O₃ 37% too small. It has no layered host. ", "mean_linear_strain_percent": 0.612, "by_axis_percent": {"across c": 0.536, "along c": 0.764}, "linear_strain_over_the_dopants'_density_ang3": 4.06, "gap's_further_change_eV": 0.024}, "bands": {"method": "Each method is a self-consistent run in VASP 6.6.1 (our patched build) on the structure above, with a Gaussian smearing of 0.08 eV and no spin–orbit coupling. Our own script unfolds its orbitals by projecting them on the host's Bloch states. A doped cell's band edge is where most of the weight of the host's edge state has gone, so the dopant's own states may lie in the gap beyond it. Where the dopant splits degenerate states, an edge or valley is the mean of those that fold onto one k-point of the cell. Changes are from the same cell with no dopant, and an edge's own shift is against the mean potential at the cores of the host's atoms beyond the dopant's neighbours. A share on an atom is that of the weight within all the atoms' spheres. Carriers count as free where over half of their orbital (or 35%, if that gives a whole number of them) lies on the host's few states nearest the edge, or nearly all on its nearest dozen, and the edge itself holds some. Two filled orbitals that share one such state evenly count as one. The plane waves reach 330 eV, with the PAW files Bi_d_GW, Ge_GW and Si_GW. The undoped host's Fermi surface for that many carriers comes from fine k-meshes of its primitive cell, in the same method, at 0 K, and gives the rigid bands' values. The unfolded band's shift and slope at 4 pairs of k-points then give the values with the dopant, and those with the same carriers in a uniform background in its place. Those points lie away from the array's Bragg planes, on HSE06's surface for the nearest of 0.5, 1, 2 or 3 carriers in the cell. An ordered array also slows an orbital just by mixing in the host's states that it folds nearby, as a random alloy wouldn't. So the slope is divided by that which the same mixture of up to 14 of the nearest would have in the rigid bands. The Fermi level and the edges keep the array's repulsion between those states, except among nearly level ones, whose mean is taken. The optical mass is ne²/ε₀ωp², with ωp unscreened, so a measured plasma edge lies lower by about √ε∞. It has no enhancement by phonons. None of these functionals has the carriers' dynamical screening, which narrows a real doped crystal's gap, and only the hybrid has part of their exchange. The array folds host states near the conduction edge onto each other, and the dopant's self-consistent potential mixes them. The scattering potential is the root-mean-square matrix element between those that first become nearly level, about 0.20 eV from the edge and 1.14 Å⁻¹ apart, times the cell's volume. Where a second band is nearly level at the same wavevector, the mean includes the element with it too, which may be zero by symmetry. In the Born approximation the rate of scattering between them goes as its square. It isn't a mobility, and says nothing of scattering between other states. It's left out where the dopant mixes them strongly with further levels.", "known_error": "The masses missed our check against measured plasma energies: for 10 pairs of host and dopant, HSE06's median error was 32%, and the meta-GGAs' 19 to 34%. In HSE06, Mo in In₂O₃ got no mass, and counts as a miss. P in Ge was within 1%, Sn in In₂O₃ about 10% too light, C in GaAs 45% too heavy, and Nb in SrTiO₃ 65% too light. Two labs' masses for Al in ZnO themselves differ by a factor of 1.8. The rise of the absorption edge, or of the Fermi level over the valence edge, missed our check: for 10 donors in oxides and GaN, HSE06's was always above the measured one, by a median of 0.24 eV, or 82%, and the meta-GGAs' by 0.23 to 0.29 eV. It had the right order in 39 of the 41 pairs of one lab's samples that differ by over 0.05 eV. The gap's narrowing by carriers missed our check: for Si in β-Ga₂O₃ and Zn in GaAs, HSE06 gave only about 12% of that inferred from measurements, and the meta-GGAs about 5%. In our tests on F in ZnO and Al in Si, a cutoff of 620 eV with finer grids moved the meta-GGAs' change of gap, Fermi level and mass by at most 1%. For Al in 54 atoms of Si, a finer k-mesh moved HSE06's by 3%, 1% and under 1%. The array's shape matters. For 147 dopants in two shapes of cell, scaled to one concentration, r²SCAN's change of gap differed by a median of 0.012 eV (28% of it), and for one in ten by over 0.04 eV, or more than its own size. Between two shapes of cell, for 120 donors and acceptors in r²SCAN, the dopant's effect on the Fermi level differed by a median of 0.006 eV (2% of its depth), and for one in ten by over 0.04 eV (9%). Its effect on the mass differed by under 4% of the mass for nine in ten. ", "HSE06, a screened hybrid": {"k_mesh": "2×2×2, shifted off Γ", "spin": "It was run without spin.", "outcome": "Each dopant gives 1 free electron to the host's conduction band, or 1.5×10²¹ cm⁻³.", "undoped_gap_eV": 0.905, "gap_change_eV": -0.406, "conduction_edge": {"shift_eV": -0.449, "weight_kept_percent": 83, "on_the_dopant_percent": 13.0, "split_between": [{"shift_eV": -0.449, "weight_percent": 83}, {"shift_eV": 0.242, "weight_percent": 14}]}, "valence_edge": {"shift_eV": -0.043, "weight_kept_percent": 98, "on_the_dopant_percent": 6.0}, "next_valleys": [{"band": "conduction", "at": "0.33 of the way from Γ to Z", "from_the_edge_when_undoped_eV": 0.18, "change_eV": 0.242}], "free_electrons": {"with_the_dopant": {"fermi_level_above_the_conduction_edge_eV": 0.758, "fermi_level_above_the_valence_edge_eV": 1.257, "optical_mass_in_electron_masses": 0.419, "unscreened_plasma_energy_eV": 2.23}, "undoped_in_a_uniform_background": {"gap_change_eV": -0.058, "fermi_level_above_the_conduction_edge_eV": 0.549, "optical_mass_in_electron_masses": 0.437, "unscreened_plasma_energy_eV": 2.18}, "undoped_with_rigid_bands": {"fermi_level_above_the_conduction_edge_eV": 0.54, "optical_mass_in_electron_masses": 0.445, "optical_mass_by_axis": {"across c": 0.434, "along c": 0.469}, "unscreened_plasma_energy_eV": 2.16, "states_at_the_fermi_level_per_eV_cm3": 6.8e+21}}, "band_at_the_fermi_surface": {"slope_over_the_undoped_band's": 1.06, "at_each_pair_of_k_points": [1.27, 1.02, 1.03, 1.03], "with_only_the_seven_nearest_put_down_to_the_array": 1.05, "with_the_array's_own_slowing": 1.02, "weight_kept_percent": 91, "on_the_dopant_percent": 10.0, "mostly_in_its_shell": "s", "on_the_replaced_atom_when_undoped_percent": 4.4}, "scattering_potential_for_electrons_eV_ang3": 130.0, "notes": ["The dopant's effect on the Fermi level's depth is uncertain, as another method's note shows."]}, "r²SCAN, a meta-GGA": {"k_mesh": "6×6×6, shifted off Γ", "spin": "It was run without spin.", "outcome": "Each dopant gives 1 free electron to the host's conduction band, or 1.5×10²¹ cm⁻³.", "undoped_gap_eV": 0.553, "gap_change_eV": -0.319, "conduction_edge": {"shift_eV": -0.365, "weight_kept_percent": 83, "on_the_dopant_percent": 12.0, "split_between": [{"shift_eV": -0.365, "weight_percent": 83}, {"shift_eV": 0.27, "weight_percent": 14}]}, "valence_edge": {"shift_eV": -0.046, "weight_kept_percent": 98, "on_the_dopant_percent": 6.0}, "next_valleys": [{"band": "conduction", "at": "0.33 of the way from Γ to Z", "from_the_edge_when_undoped_eV": 0.189, "change_eV": 0.202}], "free_electrons": {"with_the_dopant": {"fermi_level_above_the_conduction_edge_eV": 0.724, "fermi_level_above_the_valence_edge_eV": 0.958, "optical_mass_in_electron_masses": 0.444, "unscreened_plasma_energy_eV": 2.16}, "undoped_in_a_uniform_background": {"gap_change_eV": -0.006, "fermi_level_above_the_conduction_edge_eV": 0.534, "optical_mass_in_electron_masses": 0.459, "unscreened_plasma_energy_eV": 2.13}, "undoped_with_rigid_bands": {"fermi_level_above_the_conduction_edge_eV": 0.539, "optical_mass_in_electron_masses": 0.459, "optical_mass_by_axis": {"across c": 0.445, "along c": 0.491}, "unscreened_plasma_energy_eV": 2.13, "states_at_the_fermi_level_per_eV_cm3": 7e+21}, "rigid_bands'_change_with_spin_orbit_coupling": {"fermi_level's_depth_eV": 0.0, "optical_mass_percent": 0}}, "band_at_the_fermi_surface": {"slope_over_the_undoped_band's": 1.03, "at_each_pair_of_k_points": [1.2, 1.0, 1.01, 1.01], "with_only_the_seven_nearest_put_down_to_the_array": 1.02, "with_the_array's_own_slowing": 1.0, "weight_kept_percent": 91, "on_the_dopant_percent": 9.7, "mostly_in_its_shell": "s", "on_the_replaced_atom_when_undoped_percent": 4.4}, "scattering_potential_for_electrons_eV_ang3": 120.0, "notes": ["The dopant's effect on the Fermi level's depth is uncertain. Against the uniform background it's +0.19 eV by the sampled k-points, but +0.22 eV by the two cells' own k-meshes, of a depth of 0.72 eV."]}, "TASK, a meta-GGA made for band gaps": {"k_mesh": "6×6×6, shifted off Γ", "spin": "It was run without spin.", "outcome": "Each dopant gives 1 free electron to the host's conduction band, or 1.5×10²¹ cm⁻³.", "undoped_gap_eV": 0.756, "gap_change_eV": -0.412, "conduction_edge": {"shift_eV": -0.461, "weight_kept_percent": 83, "on_the_dopant_percent": 12.0, "split_between": [{"shift_eV": -0.461, "weight_percent": 83}, {"shift_eV": 0.319, "weight_percent": 14}]}, "valence_edge": {"shift_eV": -0.049, "weight_kept_percent": 98, "on_the_dopant_percent": 6.0}, "next_valleys": [{"band": "conduction", "at": "0.33 of the way from Γ to Z", "from_the_edge_when_undoped_eV": 0.254, "change_eV": 0.225}], "free_electrons": {"with_the_dopant": {"fermi_level_above_the_conduction_edge_eV": 0.83, "fermi_level_above_the_valence_edge_eV": 1.174, "optical_mass_in_electron_masses": 0.433, "unscreened_plasma_energy_eV": 2.19}, "undoped_in_a_uniform_background": {"gap_change_eV": -0.044, "fermi_level_above_the_conduction_edge_eV": 0.622, "optical_mass_in_electron_masses": 0.449, "unscreened_plasma_energy_eV": 2.15}, "undoped_with_rigid_bands": {"fermi_level_above_the_conduction_edge_eV": 0.611, "optical_mass_in_electron_masses": 0.452, "optical_mass_by_axis": {"across c": 0.436, "along c": 0.487}, "unscreened_plasma_energy_eV": 2.14, "states_at_the_fermi_level_per_eV_cm3": 6.1e+21}}, "band_at_the_fermi_surface": {"slope_over_the_undoped_band's": 1.04, "at_each_pair_of_k_points": [1.17, 1.03, 1.02, 1.02], "with_only_the_seven_nearest_put_down_to_the_array": 1.02, "with_the_array's_own_slowing": 0.99, "weight_kept_percent": 87, "on_the_dopant_percent": 11.0, "mostly_in_its_shell": "s", "on_the_replaced_atom_when_undoped_percent": 4.5}, "scattering_potential_for_electrons_eV_ang3": 140.0, "notes": ["The dopant's effect on the Fermi level's depth is uncertain. Against the uniform background it's +0.21 eV by the sampled k-points, but +0.26 eV by the two cells' own k-meshes, of a depth of 0.83 eV."]}, "LAK, a meta-GGA made for gaps and bonding": {"k_mesh": "6×6×6, shifted off Γ", "spin": "It was run without spin.", "outcome": "Each dopant gives 1 free electron to the host's conduction band, or 1.5×10²¹ cm⁻³.", "undoped_gap_eV": 0.929, "gap_change_eV": -0.363, "conduction_edge": {"shift_eV": -0.401, "weight_kept_percent": 80, "on_the_dopant_percent": 13.0, "split_between": [{"shift_eV": -0.401, "weight_percent": 80}, {"shift_eV": 0.26, "weight_percent": 16}]}, "valence_edge": {"shift_eV": -0.038, "weight_kept_percent": 98, "on_the_dopant_percent": 6.1}, "next_valleys": [{"band": "conduction", "at": "0.33 of the way from Γ to Z", "from_the_edge_when_undoped_eV": 0.156, "change_eV": 0.218}], "free_electrons": {"with_the_dopant": {"fermi_level_above_the_conduction_edge_eV": 0.698, "fermi_level_above_the_valence_edge_eV": 1.263, "optical_mass_in_electron_masses": 0.455, "unscreened_plasma_energy_eV": 2.14}, "undoped_in_a_uniform_background": {"gap_change_eV": 0.001, "fermi_level_above_the_conduction_edge_eV": 0.492, "optical_mass_in_electron_masses": 0.472, "unscreened_plasma_energy_eV": 2.1}, "undoped_with_rigid_bands": {"fermi_level_above_the_conduction_edge_eV": 0.499, "optical_mass_in_electron_masses": 0.472, "optical_mass_by_axis": {"across c": 0.455, "along c": 0.507}, "unscreened_plasma_energy_eV": 2.1, "states_at_the_fermi_level_per_eV_cm3": 7.3e+21}}, "band_at_the_fermi_surface": {"slope_over_the_undoped_band's": 1.04, "at_each_pair_of_k_points": [1.21, 1.0, 1.01, 1.01], "with_only_the_seven_nearest_put_down_to_the_array": 1.01, "with_the_array's_own_slowing": 0.98, "weight_kept_percent": 87, "on_the_dopant_percent": 11.0, "mostly_in_its_shell": "s", "on_the_replaced_atom_when_undoped_percent": 4.4}, "scattering_potential_for_electrons_eV_ang3": 120.0, "notes": ["The dopant's effect on the Fermi level's depth is uncertain. Against the uniform background it's +0.21 eV by the sampled k-points, but +0.24 eV by the two cells' own k-meshes, of a depth of 0.70 eV."]}, "agreement": "The methods agree on the number of free carriers. At the undoped lattice the gap narrows in HSE06, r²SCAN, TASK and LAK. Against the rigid bands', the optical mass changes by no more than 8% in HSE06, r²SCAN, TASK and LAK."}, "run_times": ["PBEsol relaxation of a doped cell in VASP, 6 runs (64 atoms): 158 to 469 s each on 8 vCPUs (AMD EPYC, Intel Xeon).", "r²SCAN relaxation of a doped cell in VASP (64 atoms): 776 s on 16 vCPUs (AMD EPYC).", "r²SCAN relaxation of a doped cell in VASP (64 atoms): 997 s on 32 vCPUs (Intel Xeon).", "r²SCAN relaxation of a doped cell in VASP (32 atoms): 186 s on 8 vCPUs (Intel Xeon).", "r²SCAN bands of the doped cell in VASP (32 atoms): 336 s on 16 vCPUs (Intel Xeon).", "r²SCAN stress of the doped cell in VASP (32 atoms): 719 s on 8 vCPUs (AMD EPYC).", "r²SCAN stress of the undoped cell in VASP (32 atoms): 697 s on 8 vCPUs (AMD EPYC).", "r²SCAN bands of the undoped cell in VASP (32 atoms): 266 s on 16 vCPUs (AMD EPYC).", "r²SCAN bands of the undoped cell with carriers in a uniform background in VASP (32 atoms): 327 s on 16 vCPUs (AMD EPYC).", "TASK bands of the doped cell in VASP (32 atoms): 284 s on 16 vCPUs (Intel Xeon).", "TASK bands of the undoped cell in VASP (32 atoms): 283 s on 16 vCPUs (Intel Xeon).", "TASK bands of the undoped cell with carriers in a uniform background in VASP (32 atoms): 297 s on 16 vCPUs (AMD EPYC).", "LAK bands of the doped cell in VASP (32 atoms): 373 s on 16 vCPUs (AMD EPYC).", "LAK bands of the undoped cell in VASP (32 atoms): 211 s on 16 vCPUs (Intel Xeon).", "LAK bands of the undoped cell with carriers in a uniform background in VASP (32 atoms): 517 s on 16 vCPUs (Intel Xeon).", "HSE06 bands of the doped cell in VASP (32 atoms): 873 s on 16 vCPUs (Intel Xeon).", "HSE06 bands of the undoped cell in VASP (32 atoms): 631 s on 16 vCPUs (AMD EPYC).", "HSE06 bands of the undoped cell with carriers in a uniform background in VASP (32 atoms): 541 s on 16 vCPUs (Intel Xeon)."]}